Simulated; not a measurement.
{"formula": "Pb2SnO4", "space_group": "P4_2/mbc", "property": "refractive index and optical absorption", "method": {"name": "r²SCAN by independent particles, moved to HSE06's gap, without excitons, local fields, phonons or spin–orbit coupling", "program": "dft", "known_error": "In our tests on 54 crystals with direct gaps over 1.2 eV, it missed the refractive index measured below the gap by 3% on average, while Abbe numbers were about a quarter too high, and absorption near the edge was often only half the measured."}, "notes": ["If p, d or f levels of Pb form a band edge, spin–orbit coupling mixes them, which can shrink the spread between polarisations.", "The onsets share the error of HSE06's gap. In our tests on 150 semiconductors to which it gave 1 to 4 eV, HSE06 missed the measured gap by 0.3 eV on average, and was up to about 1 eV too narrow in ionic ones.", "The remaining notes are on the crystal's structure and ground state.", "The gap in r²SCAN is typically 20 to 30% too narrow, by our tests.", "With spin–orbit coupling a gap in r²SCAN is usually too narrow, so it needn't be nearer the real one than the gap without."], "caution": "Some of these results are doubtful; see the notes after them.", "structure": {"cell": {"a": 8.807, "c": 6.347}, "sites": [["Pb", "8h", 0.1431, 0.1617, 0], ["Sn", "4d", 0, 0.5, 0.25], ["O", "8g", 0.335, 0.835, 0.25], ["O", "8h", 0.0962, 0.6231, 0]], "relaxed_in": "r²SCAN", "starting_structure": "a calculated one from the Materials Project"}, "values": {"refractive_index_at_long_wavelengths": 2.17, "electronic_permittivity": 4.72, "refractive_index_at_589_nm": 2.27, "refractive_index_at_589_nm_by_polarisation": {"across c": 2.27, "along c": 2.28}, "birefringence_at_long_wavelengths": 0.017, "birefringence_at_589_nm": 0.016, "abbe_number": 15, "onset_of_direct_absorption_at_1_per_μm_eV": 3.33, "onset_above_band_gap_eV": 0.1, "onset_of_direct_absorption_at_10_per_μm_eV": 3.68, "direct_absorption_at_589_nm_per_μm": 0, "efficiency_of_an_ideal_solar_cell_0.5_μm_thick_by_direct_absorption_percent": 2.0}, "measured": ["Measured: refractive index 2.29 (lead-tin yellow type I, at 589 nm).", "Measured: refractive index 2.29 (tetragonal, at 589 nm, in the basal plane).", "Measured: refractive index 2.31 (tetragonal, at 589 nm, along c)."], "ground_state": {"method": "r²SCAN", "program": "dft", "energy_above_hull_meV_per_atom": 0, "magnetic_order": "none"}, "notes_on_the_results": {"notes": ["Every transition is moved up by 0.53 eV, which makes the least direct gap 3.31 eV, as in HSE06. The band gap in HSE06 is 3.23 eV, and without phonons nothing is absorbed between the two.", "The transition across r²SCAN's least direct gap, at Γ, is allowed: its Kane energy 2|p|²/m is 4.15 eV, as a mean over polarisations (6.2 across c and 0.00 along c). That is summed over the 2 transitions within about 0.03 eV of the lowest.", "Some polarisation reaches 1 per μm at 3.32 eV, and at 3.52 eV all of them do, a spread of 0.21 eV. By axis, it is first reached at 3.32 eV across c and 3.52 eV along c.", "Up to 10 eV, the mean ε₂, smoothed by 0.1 eV, has peaks of 6.2 at 5.4 eV and 6.4 at 6.1 eV.", "Spin–orbit coupling, which is left out, narrows the least direct gap by 0.18 eV, and may move the onsets by as much.", "The remaining notes are on the crystal's structure and ground state.", "The ground state's band edges weren't searched for again with spin–orbit coupling, so its gap with that may be too wide."]}, "run_times": {"this_property": ["HSE06 single point with band energies (28 atoms, 36 k-points, bands at 5 k-points): 37 s on 16 vCPUs (AMD EPYC).", "r²SCAN single point with independent-particle optics (28 atoms, 54 k-points, 230 bands, k·p interpolation between the k-points): 2.4 min on 4 vCPUs (AMD EPYC).", "r²SCAN single point with independent-particle optics (28 atoms, 54 k-points, 1 k-point for the optics, 48 empty bands): 43 s on 4 vCPUs (AMD EPYC).", "Together these used 22 vCPU-minutes."]}}